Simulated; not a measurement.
{"formula": "SrSeF6", "space_group": "R-3m", "property": "effective masses", "method": {"name": "r²SCAN without spin–orbit coupling or phonons, as the bare bands' conductivity masses, averaged over each edge's carriers at 300 K", "program": "The DFT code and BoltzTraP2 26.3.1", "known_error": "In our tests against HSE06 with spin–orbit coupling, r²SCAN's mean masses were 8% off for the electrons of 12 semiconductors and 13% off for the holes of nine, which were mostly too light."}, "notes": ["A carrier's mass is the harmonic mean over directions.", "The distance to the next band is the least at one k-point, among the states within 0.1 eV of the edge.", "Coordinates of k are in the reciprocal axes of the conventional cell.", "The remaining notes are on the crystal's structure and ground state.", "The gap of a halide in r²SCAN is typically 25 to 35% too narrow, by our tests."], "values": {"electron_mass_mₑ": 2.2, "electron_masses_by_direction_mₑ": {"in the ab plane": 3.1, "along c": 1.4}, "electron_density_of_states_mass_mₑ": 6.1, "effective_density_of_conduction_states_at_300_K_per_cm3": 3.8e+20, "conduction_bottom_at": "zone-boundary point k = (0.5, 0, 0.5)", "distance_to_the_next_conduction_band_eV": 0.0, "hole_mass_mₑ": 1.6, "hole_masses_by_direction_mₑ": {"in the ab plane": 2.3, "along c": 0.94}, "hole_density_of_states_mass_mₑ": 2.6, "effective_density_of_valence_states_at_300_K_per_cm3": 1.1e+20, "valence_top_at": "near k = (0.01, 0, 0.79)", "distance_to_the_next_valence_band_eV": 2.06}, "structure": {"cell": {"a": 7.254, "c": 7.093}, "sites": [["Sr", "3a", 0, 0, 0], ["Se", "3b", 0, 0, 0.5], ["F", "18h", 0.1203, 0.8797, 0.6714]], "relaxed_in": "r²SCAN", "starting_structure": "a calculated one from the Alexandria database"}, "ground_state": {"method": "r²SCAN", "program": "dft", "energy_above_hull_meV_per_atom": 93, "magnetic_order": "none"}, "notes_on_the_results": {"notes": ["The remaining notes are on the crystal's structure and ground state.", "The crystal's relaxation began in space group C2/m with 8 atoms in the primitive cell, and ended within 0.03 Å of the higher symmetry of space group R-3m."]}, "run_times": {"this_property": ["r²SCAN single point with band energies, 2 runs (8 atoms, 96 k-points): 5 s (bands at 1 k-point) and 12 s (bands at 149 k-points) on 4 vCPUs (AMD EPYC).", "r²SCAN single point with band energies, 4 runs (8 atoms, 96 k-points): from 7 s (bands at 269 k-points) to 10 s (bands at 320 k-points) on 16 vCPUs (AMD EPYC), summing to 32 s.", "BoltzTraP2, band interpolation and Boltzmann transport (8 atoms, 3 bands, 680 irreducible k-points): 13 s on 4 vCPUs (AMD EPYC).", "Together these used 11 vCPU-minutes."]}}